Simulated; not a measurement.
{"material": "W₅Si₃ on BAs(001)", "family": "metallic compounds on III–V and II–VI semiconductors", "design": {"semiconductor": "BAs", "face": "(001)", "contact": "W5Si3"}, "name": "W₅Si₃ on BAs(001)", "semiconductor": "BAs", "semiconductor_face": "(001)", "contact": "W5Si3", "contact_structure": "W₅Si₃ type", "contact_space_group": "I4/mcm", "spin": "none, so any magnetic order is left out", "terminating_element": null, "segregated_element": null, "method": "Periodic cells of alternating semiconductor and contact, each with two interfaces and its own orientation of the contact, which takes the strain. The learned potential PET-MAD chose each cell's endings and arrangement. Our DFT code then relaxed all but the semiconductor's middle in r²SCAN (PAW, 480 eV). A barrier joins r²SCAN's Fermi level to the bulk's HSE06 band edges through the electrostatic potential in that middle, with spin–orbit coupling in the valence edge. It and the interface energy are means of the cell's two interfaces. The interface energy is against the bulk semiconductor and the strained contact, whose strain energy is the learned potential's, at the chemical potentials given, which are in the middle of any range that is left free, and against the pure element for any added atoms. That with no reservoir has each cell at the potentials that favour it least, of those that the two crystals allow. A relaxation has settled once its forces are under 0.12 eV/Å and the next step promises under 0.03 eV, or once they are under 0.35 eV/Å and two steps have gained under 0.03 eV.", "check_against_measurements": {"summary": "This method failed its comparison with measurements on such contacts. Against 47 published barriers of cleanly laid contacts on III–V crystals, nearly all pure metals and two on an antimony-covered face, it was 0.30 eV off (root mean square), and 0.19 eV too low on average. The difference between two contacts on one crystal was 0.22 eV off, which is worse than the 0.17 eV of predicting none, though the difference between two semiconductors under one metal did beat that. These compounds, the ordered alloys and interface energies are unchecked. So these values are this method's, and aren't known to be a real contact's.", "properties": {}}, "notes": ["with one cell, the barrier is that of the arrangement found, and another search could give a different one", "arsenic's chemical potential is against its layers as r²SCAN relaxed them, which lie much further apart than in grey arsenic", "every interface is clean and at 0 K; the search lets the outer 3 to 4 Å of each crystal mix, which for a reactive metal can take up most or all of the contact, as that may be only 11 Å thick", "the search is short and can miss the lowest arrangement, and the barriers have no image lowering or band bending", "the k-mesh is shifted to leave out the zone's centre, so states at a band's very edge aren't sampled; a negative barrier means that the Fermi level lies in the band, and its size is rough", "VASP supplied the band edges' small steps from the k-mesh to the true extrema, and the spin–orbit shift"], "caution": "Some of these results are doubtful; see the notes after them.", "electron_barrier_eV": 1.36, "hole_barrier_eV": 0.4, "hse06_band_gap_eV": 1.76, "interface_energy_J_per_m2": 1.51, "interface_energy_with_no_reservoir_J_per_m2": 1.66, "values_are": "means over the cells", "cells_without_a_result": 0, "barrier_standard_error_eV": 0.14, "barrier_standard_error_is": "from the 0.14 eV by which such a contact's cells usually scatter", "chemical_potentials_against_the_elements_eV": {"B": -0.1, "As": -0.1, "W": -0.13, "Si": -0.21}, "cells": [{"contact_face": "(110)", "contact_strains_percent": [5.6, -3.1], "area_angstrom2": 68.7, "formula": "As54B48Si32W48", "electron_barrier_eV": 1.36, "hole_barrier_eV": 0.4, "interface_energy_J_per_m2": 1.51, "k_mesh": [4, 4, 1], "largest_force_eV_per_angstrom": 0.079, "relaxation_settled": true, "thickest_mixed_layer_angstrom": 0.0, "contact_atoms": 80, "contact_atoms_over_3.6_angstrom_from_the_semiconductors": 60, "structure_from_the_learned_potential": {"lattice_angstrom": [[3.384, 6.769, 0.0], [-6.769, 6.769, 0.0], [1.465, 1.464, 38.644]], "species": ["W", "W", "W", "W", "Si", "Si", "W", "W", "W", "W", "Si", "Si", "Si", "Si", "W", "W", "W", "W", "Si", "Si", "As", "As", "As", "As", "As", "As", "B", "B", "B", "B", "B", "B", "As", "As", "As", "As", "As", "As", "B", "B", "B", "B", "B", "B", "As", "As", "As", "As", "As", "As", "B", "B", "B", "B", "B", "B", "As", "As", "As", "As", "As", "As", "B", "B", "B", "B", "B", "B", "As", "As", "As", "As", "As", "As", "B", "B", "B", "B", "B", "B", "As", "As", "As", "As", "As", "As", "B", "B", "B", "B", "B", "B", "As", "As", "As", "As", "As", "As", "B", "B", "B", "B", "B", "B", "As", "As", "As", "As", "As", "As", "B", "B", "B", "B", "B", "B", "As", "As", "As", "As", "As", "As", "Si", "Si", "W", "W", "W", "W", "Si", "Si", "Si", "Si", "W", "W", "W", "W", "Si", "Si", "W", "W", "W", "W", "Si", "Si", "Si", "Si", "W", "W", "W", "W", "W", "W", "W", "W", "Si", "Si", "W", "W", "W", "W", "Si", "Si", "Si", "Si", "W", "W", "W", "W", "Si", "Si", "W", "W", "W", "W", "Si", "Si", "Si", "Si", "W", "W", "W", "W"], "cartesian_positions_angstrom": [[-0.32, 9.231, -14.032], [-3.704, 12.615, -14.032], [-3.953, 5.619, -14.02], [-0.568, 2.235, -14.02], [1.227, 4.002, -13.16], [-2.157, 7.387, -13.16], [-1.479, 4.686, -12.967], [-4.864, 8.071, -12.966], [-2.771, 10.168, -12.954], [0.613, 6.784, -12.954], [-0.432, 0.694, -11.888], [-3.817, 4.078, -11.888], [-5.509, 5.772, -11.818], [-2.124, 2.388, -11.819], [-1.083, 8.493, -11.25], [2.301, 5.109, -11.25], [0.212, 3.017, -11.084], [-3.172, 6.401, -11.084], [-3.995, 9.347, -10.947], [-0.61, 5.962, -10.947], [0.04, 4.728, -9.008], [-3.344, 8.113, -9.008], [-3.41, 12.331, -8.962], [-0.025, 8.946, -8.962], [-3.35, 4.86, -8.944], [0.034, 1.476, -8.944], [-1.702, 1.721, -7.803], [-5.086, 5.106, -7.803], [-1.686, 8.504, -7.785], [1.699, 5.119, -7.784], [-1.667, 5.016, -7.764], [-5.052, 8.401, -7.765], [-1.648, 6.766, -6.619], [-5.033, 10.15, -6.619], [-1.763, 10.18, -6.588], [1.622, 6.795, -6.587], [-5.045, 6.758, -6.546], [-1.661, 3.373, -6.545], [-6.787, 6.772, -5.399], [0.031, 3.379, -5.386], [-0.014, 6.777, -5.362], [-3.402, 3.388, -5.4], [-3.353, 6.764, -5.386], [-3.398, 10.162, -5.362], [0.007, 1.69, -4.191], [0.006, 5.076, -4.188], [-0.01, 8.471, -4.186], [-3.378, 5.075, -4.191], [-3.379, 8.461, -4.188], [-3.395, 11.856, -4.186], [-5.077, 5.077, -2.992], [-5.077, 8.461, -2.992], [1.692, 5.077, -2.992], [-1.692, 1.692, -2.992], [-1.692, 5.077, -2.992], [-1.692, 8.461, -2.992], [-5.077, 6.769, -1.795], [-5.077, 10.154, -1.795], [1.692, 6.769, -1.795], [-1.692, 3.384, -1.795], [-1.692, 6.769, -1.795], [-1.692, 10.154, -1.795], [-3.384, 3.384, -0.598], [-3.384, 6.769, -0.598], [-3.384, 10.154, -0.598], [-6.769, 6.769, -0.598], [0.0, 3.384, -0.598], [0.0, 6.769, -0.598], [-3.384, 5.077, 0.598], [-3.384, 8.461, 0.598], [-3.384, 11.846, 0.598], [0.0, 1.692, 0.598], [0.0, 5.077, 0.598], [0.0, 8.461, 0.598], [-1.692, 1.692, 1.795], [-1.692, 5.077, 1.795], [-1.692, 8.461, 1.795], [-5.077, 5.077, 1.795], [-5.077, 8.461, 1.795], [1.692, 5.077, 1.795], [-1.692, 3.384, 2.992], [-1.692, 6.769, 2.992], [-1.692, 10.154, 2.992], [-5.077, 6.769, 2.992], [-5.077, 10.154, 2.992], [1.692, 6.769, 2.992], [-6.763, 6.764, 4.188], [-0.004, 3.383, 4.195], [-0.003, 6.77, 4.18], [-3.378, 3.38, 4.188], [-3.389, 6.769, 4.195], [-3.388, 10.155, 4.18], [0.003, 1.682, 5.387], [-0.01, 5.09, 5.381], [0.003, 8.453, 5.381], [-3.38, 5.068, 5.387], [-3.394, 8.475, 5.382], [-3.382, 11.838, 5.382], [-1.698, 8.474, 6.556], [1.685, 5.09, 6.556], [1.698, 8.425, 6.583], [-1.686, 11.81, 6.582], [-1.696, 5.094, 6.598], [-5.08, 8.478, 6.597], [-5.065, 6.737, 7.74], [-1.681, 3.352, 7.74], [1.665, 3.455, 7.783], [-1.72, 6.84, 7.783], [1.696, 6.724, 7.816], [-1.689, 10.109, 7.815], [-3.324, 3.354, 8.959], [-6.708, 6.74, 8.959], [-0.045, 6.758, 8.981], [-3.429, 10.143, 8.981], [-0.031, 3.391, 8.996], [-3.416, 6.776, 8.997], [-3.172, 5.042, 10.137], [0.213, 1.658, 10.137], [-0.486, 5.101, 10.158], [-3.871, 8.485, 10.158], [0.349, 8.42, 10.204], [-3.036, 11.804, 10.204], [-0.891, 9.075, 12.143], [2.494, 5.69, 12.143], [-4.709, 4.866, 12.281], [-1.325, 1.481, 12.281], [-0.032, 6.163, 12.442], [-3.416, 9.548, 12.442], [-4.076, 7.203, 13.019], [-0.692, 3.818, 13.019], [-2.387, 5.507, 13.076], [0.998, 2.123, 13.076], [-1.706, 7.847, 14.151], [1.679, 4.462, 14.151], [-2.992, 3.17, 14.162], [-6.377, 6.555, 14.162], [1.076, 7.231, 14.358], [-2.309, 10.615, 14.358], [-3.926, 5.643, 15.213], [-0.541, 2.258, 15.213], [-0.773, 5.398, 15.228], [-4.157, 8.782, 15.228], [-2.355, 7.2, 16.546], [1.029, 3.816, 16.546], [-2.35, 3.824, 16.551], [-5.735, 7.209, 16.551], [0.183, 8.052, 16.583], [-3.202, 11.436, 16.583], [-1.508, 9.746, 16.587], [1.877, 6.361, 16.587], [-0.749, 5.425, 17.884], [-4.134, 8.81, 17.884], [-3.958, 5.599, 17.884], [-0.573, 2.215, 17.884], [-2.356, 10.592, 18.868], [1.029, 7.207, 18.868], [-1.702, 7.858, 18.924], [1.682, 4.473, 18.924], [-3.006, 3.168, 18.926], [-6.391, 6.552, 18.926], [-4.049, 7.203, 19.919], [-0.665, 3.818, 19.919], [-2.358, 5.513, 19.92], [1.027, 2.128, 19.92], [-3.395, 9.548, 20.913], [-0.01, 6.163, 20.913], [-4.703, 4.856, 20.917], [-1.318, 1.471, 20.917], [-0.664, 8.894, 20.974], [2.72, 5.509, 20.974], [-2.445, 7.115, 21.957], [0.94, 3.73, 21.957], [-5.655, 7.288, 21.956], [-2.271, 3.904, 21.956], [-4.055, 8.89, 23.29], [-0.671, 5.505, 23.289], [-4.046, 5.51, 23.296], [-0.662, 2.125, 23.296], [-1.513, 9.739, 23.258], [1.871, 6.355, 23.259], [-3.206, 11.431, 23.259], [0.178, 8.046, 23.259]]}, "structure_relaxed_in_r2scan": {"lattice_angstrom": [[3.384, 6.769, 0.0], [-6.769, 6.769, 0.0], [1.464, 1.477, 38.646]], "species": ["W", "W", "W", "W", "Si", "Si", "W", "W", "W", "W", "Si", "Si", "Si", "Si", "W", "W", "W", "W", "Si", "Si", "As", "As", "As", "As", "As", "As", "B", "B", "B", "B", "B", "B", "As", "As", "As", "As", "As", "As", "B", "B", "B", "B", "B", "B", "As", "As", "As", "As", "As", "As", "B", "B", "B", "B", "B", "B", "As", "As", "As", "As", "As", "As", "B", "B", "B", "B", "B", "B", "As", "As", "As", "As", "As", "As", "B", "B", "B", "B", "B", "B", "As", "As", "As", "As", "As", "As", "B", "B", "B", "B", "B", "B", "As", "As", "As", "As", "As", "As", "B", "B", "B", "B", "B", "B", "As", "As", "As", "As", "As", "As", "B", "B", "B", "B", "B", "B", "As", "As", "As", "As", "As", "As", "Si", "Si", "W", "W", "W", "W", "Si", "Si", "Si", "Si", "W", "W", "W", "W", "Si", "Si", "W", "W", "W", "W", "Si", "Si", "Si", "Si", "W", "W", "W", "W", "W", "W", "W", "W", "Si", "Si", "W", "W", "W", "W", "Si", "Si", "Si", "Si", "W", "W", "W", "W", "Si", "Si", "W", "W", "W", "W", "Si", "Si", "Si", "Si", "W", "W", "W", "W"], "cartesian_positions_angstrom": [[-0.283, 9.251, -14.051], [-3.668, 12.636, -14.051], [-3.955, 5.568, -14.028], [-0.57, 2.184, -14.028], [1.239, 3.97, -13.132], [-2.145, 7.354, -13.132], [-1.44, 4.706, -12.93], [-4.824, 8.09, -12.93], [-2.816, 10.117, -12.929], [0.568, 6.733, -12.929], [-0.448, 0.675, -11.869], [-3.833, 4.059, -11.869], [-5.515, 5.754, -11.823], [-2.13, 2.369, -11.823], [-1.07, 8.496, -11.236], [2.314, 5.111, -11.236], [0.205, 2.973, -11.077], [-3.18, 6.358, -11.077], [-4.008, 9.371, -10.911], [-0.624, 5.987, -10.911], [0.036, 4.745, -9.015], [-3.348, 8.13, -9.015], [-3.407, 12.335, -8.949], [-0.022, 8.951, -8.949], [-3.361, 4.853, -8.919], [0.023, 1.468, -8.919], [-1.708, 1.726, -7.792], [-5.092, 5.11, -7.792], [-1.685, 8.504, -7.792], [1.7, 5.12, -7.792], [-1.658, 5.02, -7.767], [-5.042, 8.405, -7.767], [-1.65, 6.768, -6.617], [-5.034, 10.153, -6.617], [-1.762, 10.178, -6.58], [1.622, 6.793, -6.58], [-5.049, 6.761, -6.54], [-1.665, 3.377, -6.54], [-6.788, 6.774, -5.397], [0.033, 3.379, -5.386], [-0.016, 6.776, -5.36], [-3.404, 3.389, -5.397], [-3.352, 6.764, -5.386], [-3.401, 10.161, -5.36], [0.007, 1.691, -4.19], [0.006, 5.075, -4.186], [-0.012, 8.471, -4.185], [-3.378, 5.075, -4.19], [-3.379, 8.459, -4.186], [-3.396, 11.855, -4.185], [-5.077, 5.077, -2.992], [-5.077, 8.461, -2.992], [1.692, 5.077, -2.992], [-1.692, 1.692, -2.992], [-1.692, 5.077, -2.992], [-1.692, 8.461, -2.992], [-5.077, 6.769, -1.795], [-5.077, 10.154, -1.795], [1.692, 6.769, -1.795], [-1.692, 3.384, -1.795], [-1.692, 6.769, -1.795], [-1.692, 10.154, -1.795], [-3.384, 3.384, -0.598], [-3.384, 6.769, -0.598], [-3.384, 10.154, -0.598], [-6.769, 6.769, -0.598], [0.0, 3.384, -0.598], [0.0, 6.769, -0.598], [-3.384, 5.077, 0.598], [-3.384, 8.461, 0.598], [-3.384, 11.846, 0.598], [0.0, 1.692, 0.598], [0.0, 5.077, 0.598], [0.0, 8.461, 0.598], [-1.692, 1.692, 1.795], [-1.692, 5.077, 1.795], [-1.692, 8.461, 1.795], [-5.077, 5.077, 1.795], [-5.077, 8.461, 1.795], [1.692, 5.077, 1.795], [-1.692, 3.384, 2.992], [-1.692, 6.769, 2.992], [-1.692, 10.154, 2.992], [-5.077, 6.769, 2.992], [-5.077, 10.154, 2.992], [1.692, 6.769, 2.992], [-6.762, 6.767, 4.188], [-0.006, 3.387, 4.193], [-0.004, 6.773, 4.18], [-3.377, 3.382, 4.188], [-3.39, 6.77, 4.192], [-3.388, 10.158, 4.18], [0.002, 1.686, 5.386], [-0.012, 5.093, 5.38], [0.001, 8.456, 5.382], [-3.384, 5.07, 5.387], [-3.397, 8.477, 5.38], [-3.383, 11.841, 5.382], [-1.702, 8.481, 6.555], [1.684, 5.097, 6.555], [1.697, 8.429, 6.582], [-1.688, 11.813, 6.583], [-1.699, 5.1, 6.593], [-5.083, 8.484, 6.594], [-5.07, 6.744, 7.736], [-1.686, 3.36, 7.736], [1.664, 3.459, 7.776], [-1.72, 6.843, 7.776], [1.691, 6.73, 7.814], [-1.692, 10.114, 7.814], [-3.329, 3.354, 8.964], [-6.714, 6.738, 8.964], [-0.046, 6.766, 8.987], [-3.43, 10.151, 8.986], [-0.036, 3.403, 8.99], [-3.42, 6.788, 8.989], [-3.164, 5.058, 10.117], [0.221, 1.673, 10.117], [-0.49, 5.107, 10.146], [-3.875, 8.492, 10.146], [0.331, 8.428, 10.214], [-3.054, 11.812, 10.214], [-0.93, 9.081, 12.098], [2.455, 5.696, 12.098], [-4.67, 4.873, 12.279], [-1.286, 1.488, 12.279], [-0.046, 6.152, 12.438], [-3.431, 9.536, 12.438], [-4.064, 7.209, 13.004], [-0.679, 3.824, 13.004], [-2.377, 5.521, 13.088], [1.008, 2.136, 13.088], [-1.645, 7.89, 14.131], [1.74, 4.506, 14.131], [-3.024, 3.121, 14.113], [-6.409, 6.505, 14.113], [1.102, 7.217, 14.332], [-2.283, 10.601, 14.332], [-3.893, 5.655, 15.227], [-0.508, 2.27, 15.227], [-0.785, 5.346, 15.256], [-4.169, 8.73, 15.256], [-2.326, 7.191, 16.545], [1.058, 3.806, 16.545], [-2.367, 3.82, 16.544], [-5.751, 7.204, 16.544], [0.212, 8.061, 16.563], [-3.172, 11.445, 16.563], [-1.508, 9.729, 16.571], [1.877, 6.345, 16.571], [-0.725, 5.421, 17.889], [-4.109, 8.806, 17.889], [-3.958, 5.585, 17.892], [-0.574, 2.201, 17.892], [-2.344, 10.586, 18.842], [1.04, 7.202, 18.842], [-1.666, 7.872, 18.931], [1.719, 4.487, 18.931], [-3.017, 3.141, 18.932], [-6.401, 6.525, 18.932], [-4.036, 7.195, 19.93], [-0.652, 3.81, 19.93], [-2.347, 5.505, 19.919], [1.038, 2.12, 19.919], [-3.358, 9.559, 20.913], [0.026, 6.174, 20.913], [-4.72, 4.83, 20.917], [-1.335, 1.445, 20.917], [-0.658, 8.89, 21.004], [2.727, 5.506, 21.004], [-2.416, 7.11, 21.957], [0.969, 3.726, 21.957], [-5.658, 7.274, 21.96], [-2.273, 3.89, 21.96], [-4.036, 8.891, 23.296], [-0.652, 5.507, 23.296], [-4.053, 5.504, 23.303], [-0.668, 2.12, 23.303], [-1.504, 9.734, 23.286], [1.88, 6.349, 23.286], [-3.207, 11.418, 23.278], [0.177, 8.034, 23.278]]}}], "notes_on_the_results": {"notes": ["in cell 1 the two interfaces together are rich in the semiconductor's anions, as the search could choose among a face's endings and add atoms; a real contact with fewer to draw on could have another barrier", "the search could add or remove atoms at the chemical potentials given, as if from a reservoir, and the interface energy includes what that gained; had the two crystals been their only source, with pure elements left over, the same cells would give 1.66 J/m², or less if those elements reacted in turn"]}, "run_times": ["structure search with the learned potential PET-MAD (182 atoms): 666 s on 16 vCPUs (Intel Xeon).", "r²SCAN relaxation in our DFT code (182 atoms): 288 s on 16 vCPUs (Intel Xeon).", "r²SCAN single point in our DFT code (182 atoms): 1,577 s on 16 vCPUs (AMD EPYC)."]}